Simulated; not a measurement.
{"formula": "CdZn4O5", "space_group": "I-4m2", "property": "band gap under pressure", "method": {"name": "r²SCAN, from cells of slightly less and more volume with the shape and atoms relaxed, at 0 K", "program": "dft", "known_error": "In our tests of r²SCAN on nine mostly stiff crystals without moments, the gap's dE/d ln V was on average 1.0 eV from the measured one and its dE/dP 7 meV per GPa, though a soft crystal's error per GPa can be many times that."}, "notes": ["The remaining notes are on the crystal's structure and ground state.", "The gap of an oxide of Zn, Cd, In or tetravalent Sn in r²SCAN is often half the real one."], "caution": "Some of these results are doubtful; see the notes after them.", "structure": {"cell": {"a": 3.276, "c": 23.46}, "sites": [["Cd", "2a", 0, 0, 0], ["Zn", "4e", 0, 0, 0.2028], ["Zn", "4e", 0, 0, 0.3914], ["O", "2c", 0, 0.5, 0.25], ["O", "4f", 0, 0.5, 0.0615], ["O", "4f", 0, 0.5, 0.6557]], "relaxed_in": "r²SCAN", "starting_structure": "a calculated one, made by putting other elements into a structure from the Materials Project or the Crystallography Open Database and relaxing it with the learned potential PET-OMat"}, "values": {"gap_slope_with_pressure_meV_per_GPa": 3.9, "gap_slope_with_log_volume_eV": -0.55, "least_direct_gap_slope_with_log_volume_eV": -0.55, "hydrostatic_bulk_modulus_GPa": 140}, "ground_state": {"method": "r²SCAN", "program": "dft", "energy_above_hull_meV_per_atom": 38, "band_gap_eV": 0.72, "magnetic_order": "none"}, "notes_on_the_results": {"notes": ["With 2% less and more volume (steps of 0.02 in ln V), and the shape and atoms relaxed, the pressure changes by +2.93 and −2.68 GPa, which is a bulk modulus of 140 GPa. Each 1% of volume changes a by 0.36% and c by 0.28%.", "The r²SCAN gap changes by +10 meV when squeezed and by −12 meV when stretched, so dE/d ln V is −0.55 eV and dE/dP is 3.9 meV per GPa.", "The gap stays direct, so the least direct gap has nearly the same slope.", "A slope of under 1 eV in the volume is within the method's error, so even its sign is unsure."]}, "run_times": {"this_property": ["r²SCAN relaxation in a fixed cell, 5 runs (10 atoms, 288 k-points): from 17 s (1 step) to 30 s (4 steps) on 4 vCPUs (AMD EPYC), summing to 1.8 min.", "r²SCAN single point with band energies, 3 runs (10 atoms, 200 k-points, bands at 49 k-points): 9 to 16 s each on 4 vCPUs (AMD EPYC), summing to 35 s.", "Together these used 9.5 vCPU-minutes."]}}